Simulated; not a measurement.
{"title": "A matched pair for the selective deposition of Mo: MoCl₅, with aniline as the inhibitor, on Mo(110) and on chlorinated Si₃N₄", "precursor": "MoCl₅ [molybdenum pentachloride]", "inhibitor": "aniline", "co-reactant": "H₂ [hydrogen]", "series": ["Selective deposition: MoCl₅ [molybdenum pentachloride], after aniline, on two surfaces. The first is bare Mo(110), and the second is each member in turn"], "method": "Plane-wave PAW DFT, on periodic slabs. Learned potentials quenched any glass and proposed the poses and paths, and r²SCAN+rVV10 refined the lowest, so it gives the structures, bond lengths and charges. The other functionals' energies are single points on those structures, with hybrids only where the slab has a gap. A lower pose or path may exist, and only a few sorts of first reaction were searched. On a layer those were up to three sorts at what is left of the surface, and one attack on the inhibitor.", "known_errors": "Such calculations failed our test of whether they predict a measured selectivity. A kinetic rule, which we fixed beforehand, turned their energies into a call of growth on one surface, on the other, or with no selectivity. It was right for 22 of 50 published cases (44%), where always saying “no selectivity” is right for 25. Of the 25 selective cases it got 6 and had 3 backwards, and it called 9 of the other 25 selective. Where all the functionals agreed it was right for 19 of 38. On 24 further cases it got 11, as does that same guess. This tests the slabs, the energies and that rule together, and says nothing of any one energy's accuracy. The simpler comparisons of rates that are given here weren't tested themselves, and neither they nor the methods' agreement should be read as a forecast of whether or where a film grows. Each surface is one small, ideal patch, which is taken to stay as it is. A rate is that of the most reactive site that was found, however scarce, so a face with few such sites can seem as reactive as one with many. Steps, grain boundaries, dirt, later reactions, the precursor's decomposition in the gas and the growth of nuclei are left out, so a ratio of first steps' rates isn't a film's selectivity. This method's transition states missed our check against measurements: r²SCAN+rVV10 put 18 of 19, mostly of small molecules on silicon and metals, lower against the gas than experiments do, and was off by 0.38 eV on average (76% of their mean size, or 3.7 decades in a rate at 250 °C), and rev-vdW-DF2 by 0.30 eV (59%). A second check judged r²SCAN+rVV10's mean errors by pass marks that we fixed beforehand. Its measurements are mostly of small molecules, and its desorptions mostly of weakly bound ones, near 200 K. The 55 free-energy barriers to desorption from metals were 22% off, mostly too high, which passes, but is no better than guessing one value for all (rev-vdW-DF2 was 30% off, mostly too low, and misses). Without Au and Ag r²SCAN+rVV10's error is 32%, which would miss. The 31 on bare oxides and graphite were 18% off, which passes (rev-vdW-DF2 was 29% off, and misses). The 20 prefactors of desorption were 1.5 decades off, mostly too high, which only just passes, but is no better than guessing one value for all. The 16 free-energy barriers to a first reaction on metals were 26% off, mostly too low, which misses (rev-vdW-DF2 was 26% off, mostly too low, and misses). The 14 free-energy barriers to a layer's decomposition on metals were 51% off, mostly too high, which misses, and is no better than guessing one value for all (rev-vdW-DF2 was 50% off, and misses). The worst was four times too high, in a perfect layer that left its fragments no free site, and 3 more layers gave no value. The 10 chances that a precursor reacts at a collision were 4.2 decades off, too high in 8, which misses, and is no better than guessing one value for all (rev-vdW-DF2 was 4.0 decades off, too high in 8, and misses). About half of those references are our estimates from the dose that saturates a face, whereas the calculation is for its best site. The 12 chances that H₂ or CH₄ reacts at a collision with a metal were 1.6 decades off, too high in 12, which passes (rev-vdW-DF2 was 1.0 decades off, too high in 10, and passes). The 43 full layers' densities were 27% off, which misses. On metals the outcome was right for 42 of 43 molecules that react on heating, and 18 of 27 that leave whole, which misses. Another 5 of its slowest cases hadn't ended. No rate was checked for a precursor of Mo, Ru or Hf, on a native oxide, or for any precursor on a layer.", "definitions": "Energies are electronic ones, in eV, with no zero-point term. A binding energy, a top and a reaction energy count from the surface and the molecule apart, and are negative where they lie lower. A reaction's top is its highest saddle, or what stands in for one, and its products may lie higher still. Its barrier is that top above the whole molecule's bound state, as it's given. No barrier was searched between that state and the gas or a path's start, so the desorption barrier is taken as the binding's size. A reaction's values are those of the site where its path was followed, and its product may lie lower at another. A table of the fastest reaction's rates takes each method's own fastest at each temperature. But on a layer each reaction's way in from the gas was followed too, and gives the top where it's the harder step. A layer's loss counts from the intact layer, with any co-reactant apart. It's that of one of the better-held molecules, so a weaker one may go sooner, and the last ones later. A method that has no value for it is given r²SCAN+rVV10's in the fates. Those and the uptakes are a freshly dosed layer's, before any co-reactant. A star marks what is bound to the surface, and ·H a molecule or ligand that has taken up a hydrogen.", "rates": {"about": "Rates are by transition-state theory, from each named method's energies on r²SCAN+rVV10's structures, with a value for each temperature. The spread is the range of the methods' logarithms. rev-vdW-DF2 and optB88-vdW are close kin, so their agreement shows little. Gases are ideal, with their translation, rigid rotation, symmetry number and spin. Calculated vibrations are r²SCAN+rVV10's harmonic ones, of the whole molecule and of the surface's light atoms that it engages. A small imaginary one counts as real, and any under 50 cm⁻¹ is raised to that. Vibrations from the clean face are r²SCAN+rVV10's harmonic ones for the same sort of state without the inhibitor, so they leave out any entropy that crowding takes. Estimated vibrations come from a rule of ours, which turns a gas's rigid motions into soft vibrations and is fitted to calculated ones, so their prefactors are only typical ones. On 919 calculated states, most of them outside that fit, it misses the free energy's thermal part by 12% on average (about 13-fold in a rate at 280 °C), and by far more with bulky ligands, so it's shifted to match a like calculated state where there is one. Every site is taken to cover 0.2 nm², to match the calculated one, to ignore its neighbours and to trap each molecule that strikes it while it's empty. Desorption follows from that by detailed balance. “At once” marks a constant over kT/h, about 10¹³ s⁻¹, where this theory fails and no spread is given. A reaction's rate is how fast an unreacted site is converted for good, if that were its only reaction. A product can fall back until its by-product leaves, or until a further step uses it up, which is assumed to take a second. Only the time that a site spends unreacted is counted, so a rate can exceed that step's. A reaction with no barrier, whose product lies below the bound molecule, is taken straight from the gas, with no wait as that molecule, so its rate is an upper limit. A layer's group that leaves as a molecule counts as lost only once it's in the gas. An H atom that splits off an arriving molecule on a metal is assumed not to return. The rate includes the wait for a molecule, so it can't exceed the collisions, and methods that all reach that limit may still differ on the barrier. Tunnelling, other conformers and a weakly bound molecule's free gliding are left out, so the spread isn't the whole error. These are single steps on an ideal face, and not rates of growth.", "celsius": [250, 400, 550], "pressures_Pa": {"precursor": 10, "inhibitor": 100, "co-reactant": 100}}, "surfaces": {"Mo(110)": {"is": "bare Mo(110)", "work_function_eV": {"r²SCAN+rVV10": 4.74}}, "chlorinated Si₃N₄": {"is": "β-Si₃N₄(0001) with 6.0 Cl and 6.0 NH per nm²", "note": "The crystal's own narrow channels run straight through the slab, to its held back. Its lowest empty level lies at its back.", "slab's_band_edges_from_the_vacuum_eV": {"r²SCAN+rVV10": {"highest_filled": -6.46, "lowest_empty": -1.82}, "HSE06-D3(BJ)": {"highest_filled": -7.08, "lowest_empty": -2.04}}}}, "precursor_on_the_clean_surfaces": {"Mo(110)": {"cell": "1.12 nm², 64 atoms before the gas, 3×3 k-points and 510 eV", "doubts": ["Some of these results are doubtful; see the notes after them."], "whole_molecule": {"held_by": "4 bonds between its Mo and the face's Mo and 8 bonds between its Cl and the face's Mo", "shortest_distances_Å": {"its Mo to the face's Mo": 2.58, "its Cl to the face's Mo": 2.41}, "its_most_stretched_bond": "Mo–Cl, by 16%", "bader_charge_of_the_bound_molecule_e": -1.8, "binding_energy_eV": {"r²SCAN+rVV10": -6.78, "rev-vdW-DF2": -6.31, "optB88-vdW": -6.23, "spread": "0.55 eV (8%)"}, "vibrations": "calculated", "desorption": {"log10_prefactor_per_second_at_400_C": 17.4, "log10_rate_constant_per_second": {"r²SCAN+rVV10": [-46.6, -32.3, -23.3], "rev-vdW-DF2": [-42.0, -28.8, -20.4], "optB88-vdW": [-41.3, -28.2, -19.9], "spread": [5.3, 4.1, 3.4]}}}, "fastest_reaction_by_r²SCAN+rVV10_at_400_C": {"equation": "MoCl₅ → MoCl₄* + Cl*", "doubts": ["Some of these results are doubtful; see the notes after them."], "sort": "scission of its Mo–Cl bond", "bader_charge_of_the_gas's_atoms_at_its_end_e": -2.19, "reaction_energy_eV": {"r²SCAN+rVV10": -7.56, "rev-vdW-DF2": -6.98, "optB88-vdW": -6.85, "spread": "0.71 eV (9%)"}, "vibrations": "calculated", "notes_on_the_results": {"doubts": ["No barrier was found on the path to its product, so its rate is an upper limit."]}}, "log10_rate_of_the_fastest_reaction_per_site_per_second": {"r²SCAN+rVV10": [4.1, 4.1, 4.0], "rev-vdW-DF2": [4.1, 4.1, 4.0], "optB88-vdW": [4.1, 4.1, 4.0], "spread": [0.0, 0.0, 0.0]}, "notes_on_the_results": {"doubts": ["The search for poses also met a reacted state (MoCl₅ → MoCl₃* + Cl* + Cl*) at about -7.7 eV in r²SCAN+rVV10, below the bound molecule and every product on the surface that is given. No path to it is given, so the molecule may be held more firmly than these values and rates suggest."]}}, "chlorinated Si₃N₄": {"cell": "1.50 nm², 141 atoms before the gas, 1×1 k-points and 510 eV", "doubts": ["Some of these results are doubtful; see the notes after them."], "whole_molecule": {"held_by": "no bond or hydrogen bond, going by distances", "shortest_distances_Å": {"its Cl to the face's Cl": 3.55}, "bader_charge_of_the_bound_molecule_e": 0.0, "binding_energy_eV": {"r²SCAN+rVV10": -0.38, "rev-vdW-DF2": -0.34, "optB88-vdW": -0.5, "HSE06-D3(BJ)": -0.52, "spread": "0.18 eV (47%)"}, "vibrations": "calculated", "desorption": {"log10_rate_constant_per_second": {"r²SCAN+rVV10": ["at once", "at once", "at once"], "rev-vdW-DF2": ["at once", "at once", "at once"], "optB88-vdW": [12.9, "at once", "at once"], "HSE06-D3(BJ)": [12.6, "at once", "at once"]}}}, "fastest_reaction_by_r²SCAN+rVV10_at_400_C": {"equation": "MoCl₅ → MoCl₅, which only trades Cl with the face, and is left with no bond to it", "doubts": ["Some of these results are doubtful; see the notes after them."], "sort": "a reaction in which the face's Si–Cl bond parts", "lengths_at_its_top_Å": {"Si–Cl, parting": 2.94, "Cl–Si, forming": 2.72}, "bader_charge_of_the_gas's_atoms_at_its_end_e": -0.39, "barrier_eV": {"r²SCAN+rVV10": 1.83, "rev-vdW-DF2": 1.72, "optB88-vdW": 1.7, "HSE06-D3(BJ)": 1.84, "spread": "0.14 eV (8%)"}, "top_eV": {"r²SCAN+rVV10": 1.44, "rev-vdW-DF2": 1.38, "optB88-vdW": 1.21, "HSE06-D3(BJ)": 1.32, "spread": "0.23 eV (16%)"}, "reaction_energy_eV": {"r²SCAN+rVV10": -0.35, "rev-vdW-DF2": -0.31, "optB88-vdW": -0.47, "HSE06-D3(BJ)": -0.49, "spread": "0.18 eV (51%)"}, "vibrations": "calculated", "log10_prefactor_per_second_at_400_C": 11.8, "notes_on_the_results": {"doubts": ["Its product is a neutral MoCl₅ with no bond to the face, which could desorb. That wasn't calculated, so its rate isn't that of anything's staying, and leaves out any escape before that product falls back."]}}, "log10_rate_of_the_fastest_reaction_per_site_per_second": {"r²SCAN+rVV10": [-15.6, -12.3, -11.0], "rev-vdW-DF2": [-15.0, -11.9, -11.2], "optB88-vdW": [-13.3, -10.6, -10.3], "HSE06-D3(BJ)": [-14.5, -11.4, -10.2], "spread": [2.3, 1.7, 1.0]}, "other_reactions": [{"equation": "N–H* + MoCl₅ → N–MoCl₄* + HCl", "no_result": "DFT followed it, but its top, its product or its rate was unsound, so its values are left out. As calculated it wasn't clearly faster than those that are given, though it might be."}], "notes_on_the_results": {"doubts": ["D3's coefficients for Mo switch near these structures, by a step of about 0.11 eV for each such atom, so HSE06-D3(BJ)'s values are less sure."]}}}, "inhibitor_on_the_clean_surfaces": {"Mo(110)": {"cell": "1.12 nm², 64 atoms before the gas, 3×3 k-points and 510 eV", "whole_molecule": {"held_by": "10 bonds between its C and the face's Mo and 1 bond between its N and the face's Mo", "shortest_distances_Å": {"its C to the face's Mo": 2.2, "its N to the face's Mo": 2.3}, "its_most_stretched_bond": "C–C, by 5%", "bader_charge_of_the_bound_molecule_e": -0.97, "binding_energy_eV": {"r²SCAN+rVV10": -3.47, "rev-vdW-DF2": -3.16, "optB88-vdW": -2.94, "spread": "0.53 eV (15%)"}, "vibrations": "calculated", "desorption": {"log10_prefactor_per_second_at_400_C": 18.8, "log10_rate_constant_per_second": {"r²SCAN+rVV10": [-14.3, -6.9, -2.2], "rev-vdW-DF2": [-11.3, -4.6, -0.3], "optB88-vdW": [-9.2, -2.9, 1.0], "spread": [5.1, 4.0, 3.2]}}}, "fastest_reaction_by_r²SCAN+rVV10_at_400_C": {"equation": "aniline → NHPh* + H*, by N–H scission", "doubts": ["Some of these results are doubtful; see the notes after them."], "sort": "scission of its N–H bond", "lengths_at_its_top_Å": {"N–H, parting": 1.4}, "bader_charge_of_the_gas's_atoms_at_its_end_e": -1.69, "barrier_eV": {"r²SCAN+rVV10": 0.92, "rev-vdW-DF2": 0.9, "optB88-vdW": 0.92, "spread": "0.02 eV (2%)"}, "top_eV": {"r²SCAN+rVV10": -2.55, "rev-vdW-DF2": -2.26, "optB88-vdW": -2.02, "spread": "0.53 eV (21%)"}, "reaction_energy_eV": {"r²SCAN+rVV10": -3.72, "rev-vdW-DF2": -3.34, "optB88-vdW": -3.16, "spread": "0.56 eV (15%)"}, "vibrations": "calculated", "log10_prefactor_per_second_at_400_C": 13.5, "notes_on_the_results": {"doubts": ["By r²SCAN+rVV10 at 400 °C its H could return within a second, so its rate holds only if that H is carried off.", "Its reaction energy is that of a lower form of the product, to which no way was calculated."]}}, "log10_rate_of_the_fastest_reaction_per_site_per_second": {"r²SCAN+rVV10": [5.3, 5.3, 5.3], "rev-vdW-DF2": [5.3, 5.3, 5.3], "optB88-vdW": [5.3, 5.3, 5.3], "spread": [0.0, 0.0, 0.0]}, "other_reactions": [{"equation": "aniline → C₆H₆N* + H*, by C–H scission", "r²SCAN+rVV10": {"reaction_energy_eV": -3.48}}]}, "chlorinated Si₃N₄": {"cell": "1.50 nm², 141 atoms before the gas, 1×1 k-points and 510 eV", "whole_molecule": {"held_by": "no bond or hydrogen bond, going by distances", "shortest_distances_Å": {"its N to the face's Cl": 3.28}, "bader_charge_of_the_bound_molecule_e": 0.02, "binding_energy_eV": {"r²SCAN+rVV10": -0.41, "rev-vdW-DF2": -0.36, "optB88-vdW": -0.51, "HSE06-D3(BJ)": -0.46, "ωB97M-V": -0.46, "spread": "0.15 eV (37%)"}, "vibrations": "calculated", "desorption": {"log10_rate_constant_per_second": {"r²SCAN+rVV10": ["at once", "at once", "at once"], "rev-vdW-DF2": ["at once", "at once", "at once"], "optB88-vdW": [12.6, "at once", "at once"], "HSE06-D3(BJ)": [13.0, "at once", "at once"], "ωB97M-V": [13.0, "at once", "at once"]}}}, "fastest_reaction_by_r²SCAN+rVV10_at_400_C": {"equation": "Cl* + aniline → NHPh* + HCl", "sort": "condensation of its N–H with the face's Cl", "lengths_at_its_top_Å": {"Cl–Si, parting": 2.61, "H–N, parting": 1.02, "H–Cl, forming": 2.11, "N–Si, forming": 2.13}, "barrier_eV": {"r²SCAN+rVV10": 1.76, "rev-vdW-DF2": 1.65, "optB88-vdW": 1.69, "HSE06-D3(BJ)": 1.78, "ωB97M-V": 1.75, "spread": "0.13 eV (7%)"}, "top_eV": {"r²SCAN+rVV10": 1.34, "rev-vdW-DF2": 1.29, "optB88-vdW": 1.18, "HSE06-D3(BJ)": 1.31, "ωB97M-V": 1.29, "spread": "0.16 eV (12%)"}, "reaction_energy_with_the_by_product_in_the_gas_eV": {"r²SCAN+rVV10": 0.39, "rev-vdW-DF2": 0.38, "optB88-vdW": 0.29, "HSE06-D3(BJ)": 0.3, "ωB97M-V": 0.28, "spread": "0.11 eV (28%)"}, "the_same_with_the_product_settled_to_a_lower_form_which_the_rates_do_not_use_eV": {"r²SCAN+rVV10": 0.27, "rev-vdW-DF2": 0.3, "optB88-vdW": 0.18, "HSE06-D3(BJ)": 0.21, "ωB97M-V": 0.15, "spread": "0.15 eV (56%)"}, "desorption_barrier_of_the_by_product_eV": {"r²SCAN+rVV10": 0.31, "rev-vdW-DF2": 0.28, "optB88-vdW": 0.34, "HSE06-D3(BJ)": 0.32, "ωB97M-V": 0.3, "spread": "0.06 eV (19%)"}, "vibrations": "calculated", "log10_prefactor_per_second_at_400_C": 10.5}, "log10_rate_of_the_fastest_reaction_per_site_per_second": {"r²SCAN+rVV10": [-14.6, -11.5, -9.4], "rev-vdW-DF2": [-14.1, -11.1, -9.1], "optB88-vdW": [-13.0, -10.2, -8.4], "HSE06-D3(BJ)": [-14.3, -11.2, -9.3], "ωB97M-V": [-14.1, -11.1, -9.1], "spread": [1.6, 1.3, 1.0]}, "other_reactions": [{"equation": "aniline → NHPh* + H*, by N–H scission, opening one of the face's Si–N bonds", "doubts": ["Some of these results are doubtful; see the notes after them."], "r²SCAN+rVV10": {"reaction_energy_eV": 0.95}, "notes_on_the_results": {"doubts": ["At 400 °C its product mostly falls back.", "A stretch of its way has no located saddle, and a higher one may lie there."]}}]}}, "inhibitor_layers": {"Mo(110)": {"form": "a layer of C₆H₆N from aniline, held by N–Mo and C–Mo bonds (aniline → C₆H₆N* + ½ H₂)", "molecules_in_the_cell": 4, "molecules_per_nm2": 2.6, "height_Å": 2.8, "bonds_to_the_face": {"N–Mo": {"for_each_molecule": 2.2, "mean_Å": 2.29}, "C–Mo": {"for_each_molecule": 9.5, "mean_Å": 2.43}}, "share_of_the_face_hidden_from_above": 0.93, "widest_opening_from_above_Å": 1.1, "widest_opening_with_one_missing_Å": 4.7, "energy_of_adding_the_first_eV": {"r²SCAN+rVV10": -3.3, "rev-vdW-DF2": -3.06, "optB88-vdW": -2.84, "spread": "0.46 eV (14%)"}, "loss_by_H₂": {"equation": "C₆H₆N* + H₂ → aniline + H*", "doubts": ["Some of these results are doubtful; see the notes after them."], "top_eV": {"r²SCAN+rVV10": 1.12, "rev-vdW-DF2": 1.14, "optB88-vdW": 1.23, "spread": "0.11 eV (10%)"}, "note": "In r²SCAN+rVV10 its top is crossed far faster than this, and the rate is set by the escape of what leaves.", "reaction_energy_with_the_by_product_adsorbed_eV": {"r²SCAN+rVV10": -0.27, "rev-vdW-DF2": -0.11, "optB88-vdW": -0.04, "spread": "0.23 eV (85%)"}, "reaction_energy_with_the_by_product_in_the_gas_eV": {"r²SCAN+rVV10": 2.42, "rev-vdW-DF2": 2.2, "optB88-vdW": 2.02, "spread": "0.40 eV (17%)"}, "the_same_with_the_product_settled_to_a_lower_form_which_the_rates_do_not_use_eV": {"r²SCAN+rVV10": 2.03, "rev-vdW-DF2": 1.83, "optB88-vdW": 1.66, "spread": "0.37 eV (18%)"}, "vibrations": "calculated", "notes_on_the_results": {"doubts": ["A stretch of its way has no located saddle, and a higher one may lie there.", "One of its bonds parts where no saddle was located, so its saddle is that of another stage.", "The layer is crowded, in that its weakest molecule gains 0.5 eV less than a lone one in r²SCAN+rVV10. Any one molecule's loss can relieve that, so a fast loss may only thin the layer."]}}}, "chlorinated Si₃N₄": {"no_layer": "No layer was built, since by r²SCAN+rVV10 the whole molecule leaves within a second even at 100 °C, and no reaction that was found would leave a lasting product within an hour at 1 kPa and up to 400 °C."}}, "precursor_on_a_full_layer": {"Mo(110)": {"cell": "1.54 nm², with 140 atoms in the slab and its layer, 2×2 k-points and a cutoff of 510 eV", "doubts": ["Some of these results are doubtful; see the notes after them."], "whole_molecule": {"held_by": "the charge that it has traded with the surface, with hydrogen bonding of its Cl to an inhibitor's H", "shortest_distances_Å": {"its Cl to an inhibitor's H": 2.27}, "height_of_its_Mo_above_the_undisturbed_layer's_highest_heavy_atom_Å": 3.3, "bader_charge_of_the_bound_molecule_e": -0.88, "binding_energy_eV": {"r²SCAN+rVV10": -2.32, "rev-vdW-DF2": -1.84, "optB88-vdW": -2.09, "spread": "0.48 eV (21%)"}, "vibrations": "estimated", "desorption": {"log10_prefactor_per_second_at_400_C": 16.8, "log10_rate_constant_per_second": {"r²SCAN+rVV10": [-4.1, 0.6, 3.5], "rev-vdW-DF2": [0.5, 4.1, 6.4], "optB88-vdW": [-2.0, 2.3, 4.9], "spread": [4.6, 3.5, 2.9]}}}, "fastest_reaction_by_r²SCAN+rVV10_at_400_C": {"equation": "[C₆H₅N]H* + MoCl₅ → [C₆H₅N]MoCl₄* + HCl, where the inhibitor's group is in square brackets", "sort": "an attack at the inhibitor's own N–H", "lengths_at_its_top_Å": {"N–H, parting": 1.53, "H–Cl, forming": 1.43, "Mo–N, forming": 1.88}, "barrier_eV": {"r²SCAN+rVV10": 1.76, "rev-vdW-DF2": 1.5, "optB88-vdW": 1.49, "spread": "0.27 eV (15%)"}, "reaction_energy_with_the_by_product_in_the_gas_eV": {"r²SCAN+rVV10": -0.73, "rev-vdW-DF2": -0.54, "optB88-vdW": -0.74, "spread": "0.20 eV (27%)"}, "desorption_barrier_of_the_by_product_eV": {"r²SCAN+rVV10": 0.6, "rev-vdW-DF2": 0.57, "optB88-vdW": 0.63, "spread": "0.06 eV (10%)"}, "vibrations": "estimated", "log10_prefactor_per_second_at_400_C": 12.0}, "note_on_the_rates": "They take the molecule to wait as the bound ion, whose coverage isn't known. An empty site's rate, which is an upper limit, has a log10 of 2.3 at 400 °C in r²SCAN+rVV10.", "log10_rate_of_the_fastest_reaction_per_site_per_second": {"r²SCAN+rVV10": [-1.2, 1.1], "rev-vdW-DF2": [-2.4, 0.5, 0.4], "optB88-vdW": [-2.3, 0.9, 2.0]}, "notes_on_the_results": {"doubts": ["The bound precursor is partly or wholly an ion, with no bond to the face or the layer. Such ions repel, so this binding holds only for about one to a cell, and doesn't show that they would fill the sites. No hybrid checked that transfer of charge, which semilocal functionals tend to overstate."]}}}, "precursor_on_a_layer_with_one_molecule_missing": {"Mo(110)": {"cell": "1.54 nm², with 127 atoms in the slab and its layer, 2×2 k-points and a cutoff of 510 eV", "not_searched": ["No further reaction was searched, since in the learned potential the precursor reacts freely with the face itself."], "whole_molecule": {"held_by": "bonding of its Mo to the face's Mo and bonding of its Cl to the face's Mo", "shortest_distances_Å": {"its Cl to the face's Mo": 2.48, "its Mo to the face's Mo": 2.53}, "height_of_its_Mo_above_the_undisturbed_layer's_highest_heavy_atom_Å": -0.2, "bader_charge_of_the_bound_molecule_e": -2.05, "binding_energy_eV": {"r²SCAN+rVV10": -6.45, "rev-vdW-DF2": -5.9, "optB88-vdW": -5.85, "spread": "0.60 eV (9%)"}, "vibrations": "estimated", "desorption": {"log10_prefactor_per_second_at_400_C": 18.1, "log10_rate_constant_per_second": {"r²SCAN+rVV10": [-42.8, -29.2, -20.6], "rev-vdW-DF2": [-37.5, -25.1, -17.2], "optB88-vdW": [-37.0, -24.7, -16.9], "spread": [5.8, 4.5, 3.7]}}}, "fastest_reaction_by_r²SCAN+rVV10_at_400_C": {"equation": "MoCl₅ → MoCl₄* + Cl*", "doubts": ["Some of these results are doubtful; see the notes after them."], "sort": "scission of its Mo–Cl bond", "reaction_energy_eV": {"r²SCAN+rVV10": -6.49, "rev-vdW-DF2": -5.87, "optB88-vdW": -5.77, "spread": "0.72 eV (11%)"}, "vibrations": "from the clean face and estimated", "notes_on_the_results": {"doubts": ["No barrier was found on the path to its product, so its rate is an upper limit.", "That nothing hinders its way from the gas is the learned potential's finding alone."]}}, "log10_rate_of_the_fastest_reaction_per_site_per_second": {"r²SCAN+rVV10": [4.1, 4.1, 4.0], "rev-vdW-DF2": [4.1, 4.1, 4.0], "optB88-vdW": [4.1, 4.1, 4.0], "spread": [0.0, 0.0, 0.0]}}}, "comparison": {"about": "These are calculated steps on ideal slabs, and no forecast of whether or where a film grows, even where the methods agree. A rule that we built on such steps called 22 of 50 published cases of selective deposition rightly (44%), where always saying “no selectivity” gets 25. What follows comes from the same states as the rates above. The precursor's uptake is how often an empty site gains it for at least a second. Where the bound molecule stays that long, every collision is assumed to count, less any that a calculated saddle before that state turns back. Otherwise it's the collisions times the chance of its likeliest reaction that leaves its central atom there. It has a range where a product can fall back or carry that atom off, or where the whole molecule, if it ignored its neighbours, would fill most sites but leaves within a second, as the further step that uses that state up takes a second or no time. Where r²SCAN+rVV10 has a by-product leave within that second, its calculated exit is the further step, and gives no range. By our own criterion the inhibitor stays where a lone molecule takes the layer's form within 100 s at 100 Pa, and then can't return to the gas within a second. A form that loses an H to a metal, or an acidic one to a bare metallic nitride's N or a metal's adsorbed O (whose hop to the metal is assumed), stays instead unless it's over 0.2 eV uphill in free energy, with that H adsorbed or gone as H₂ at 0.1 Pa, and always where we lack the H's energy. The layer is then taken to be complete, unless heat removes one of its molecules, or takes one over the top of a scission on a metal (other than a β hydrogen's), within a second, which may only thin it, and the precursor then has no rate. Nor has it where a form that wouldn't last crosses such a top, or loses one of two fragments other than H, sooner than it returns to the gas. Otherwise, where no form stays the surface is taken to be clean, though a few molecules may still break there, and where only another form does, whose layer wasn't calculated, the precursor has no rate. A layer is full by our own cut-off on what a further molecule gains, and a missing molecule's site is as it was before the inhibitor came. Further bonds, cross-links and reactions of a molecule's leftover ligands are left out, and only a few sorts of loss were searched. A form that has given off a by-product is assumed not to return, though on a hydroxylated oxide it might, by taking a neighbouring OH's proton.", "the_inhibitor's_fate": {"Mo(110)": {"note": "These leave out its decomposition, which has no calculated rate.", "r²SCAN+rVV10": ["stays unless it decomposes", "stays unless it decomposes", "stays unless it decomposes"], "rev-vdW-DF2": ["stays unless it decomposes", "stays unless it decomposes", "stays unless it decomposes"], "optB88-vdW": ["stays unless it decomposes", "stays unless it decomposes", "stays unless it decomposes"]}, "chlorinated Si₃N₄": {"r²SCAN+rVV10": ["reacts too slowly to stay", "reacts too slowly to stay", "reacts too slowly to stay"], "rev-vdW-DF2": ["reacts too slowly to stay", "reacts too slowly to stay", "reacts too slowly to stay"], "optB88-vdW": ["reacts too slowly to stay", "reacts too slowly to stay", "reacts too slowly to stay"], "HSE06-D3(BJ)": ["reacts too slowly to stay", "reacts too slowly to stay", "reacts too slowly to stay"], "ωB97M-V": ["reacts too slowly to stay", "reacts too slowly to stay", "reacts too slowly to stay"]}}, "at_400_C": {"the inhibitor": "By r²SCAN+rVV10, on Mo(110) the inhibitor stays unless it decomposes, and on chlorinated Si₃N₄ it reacts too slowly to stay. On Mo(110) no rate is given for the layer's loss by heat. The film's own surface is like Mo(110), so in this model further doses of the inhibitor would fare on the film as they do there.", "without the inhibitor": "By r²SCAN+rVV10, on Mo(110) the precursor binds by 6.8 eV and stays, and is assumed to be taken up at every collision, which is an upper limit, as any barrier on its way in is left out. On chlorinated Si₃N₄ the precursor's uptake isn't known here."}}, "run_times": {"about": "Measured hours of all the calculations that this pair draws on, most of which other records share. A card is a GPU.", "programs": ["dft", "dft", "PET-MAD-S 1.6.0", "simple-dftd3 1.7"], "r²SCAN+rVV10": {"core_hours": 1229.44, "card_hours": 0.94}, "rev-vdW-DF2": {"core_hours": 111.67}, "optB88-vdW": {"core_hours": 104.36}, "HSE06-D3(BJ)": {"core_hours": 82.07}, "ωB97M-V": {"core_hours": 47.9}, "searches, and other runs": {"core_hours": 348.02, "card_hours": 0.23}}}